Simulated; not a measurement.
{"material": "amorphous SiO₂/largely crystalline HfO₂ with an oxide layer of 50% Ga and 50% Li", "family": "dipole layers between amorphous silica and largely crystalline hafnia", "design": {"dopant": "Li", "codopant": "Ga", "share": 50}, "added_cations_1e14_per_cm2": {"Ga": 3.63, "Li": 3.63}, "method": "Learned potentials made this structure. NEP89 quenched the two films, and PET-MAD relaxed them, and then, with every mass set to 25 u, melted the middle of the stack at 5000 K, held it at 3200 K for 4.5 ps, cooled it to 1400 K in 9 ps and then to 100 K, and relaxed it. r²SCAN at 500 eV (PAW, Γ point, dipole correction) then relaxed it for up to 12 steps, towards 0.12 eV/Å. Atoms tagged 0 stayed where the potentials put them, and those tagged 2 moved as one body. The undoped stacks' and crystalline oxides' values were calculated beforehand in the DFT code, with the same PAW files. A threshold shift is the vacuum step of a blank, which is the same stack with a layer of HfO₂, less this stack's.", "check_against_measurements": "This method missed its check: for six elements, differences between mean shifts were 0.32 V off, where 0.25 was allowed and predicting no change gives 0.44. That supports a large change's direction, and not its size. The other quantities are unchecked. No measured shift was compared for Ga. No measured shift was compared for Li.", "limits": "There is no silicon channel, gate metal or fixed charge, and the layer was put at the interface by hand. The potentials have no explicit long-range electrostatics. PET-MAD's energies favour large dipoles more than r²SCAN's do, so it probably exaggerates differences between layers. The slab's free faces can set its gap. The melt's height is fixed by an assumed volume for each oxide, which the added thickness mostly repeats.", "note": "This is one small glass. Its step scatters from glass to glass by 0.6 to 1.2 V, depending on the layer, so only the mean of many is a prediction. A state's shares are as the DFT code divides it among the atoms, and another division would give other shares.", "zero_of_the_shifts": "The blank only adds HfO₂ to HfO₂, which should shift nothing, yet its vacuum step lies 0.26 ± 0.05 V from that of the stack with no layer, for an unknown cause. So the zero of these shifts is unsure by about that much, and those from the blank were mostly more negative than the measured ones.", "threshold_shift_of_all_cells_V": {"mean": -0.603, "standard_error": 0.082, "cells": 127, "mean_from_the_stack_with_no_layer": -0.336}, "r2SCAN": {"vacuum_step_hafnia_less_silica_eV": -0.899, "slab_gap_eV": 4.19, "highest_filled_state_shares": {"Si": 0.04, "O": 0.94, "Hf": 0.0, "Ga": 0.0, "Li": 0.02}, "lowest_empty_state_shares": {"Si": 0.07, "O": 0.56, "Hf": 0.14, "Ga": 0.21, "Li": 0.03}, "threshold_shift_V": -0.879, "largest_force_left_eV_per_angstrom": 0.083, "dopants": {"Ga": {"effective_coordination_number": 3.85, "oxygen_bond_angstrom": 1.857, "share_of_its_oxygens_on_Si": 0.54, "share_of_its_oxygens_on_Hf": 0.38}, "Li": {"effective_coordination_number": 3.28, "oxygen_bond_angstrom": 2.027, "share_of_its_oxygens_on_Si": 1.0, "share_of_its_oxygens_on_Hf": 0.1}}, "Si_O_Si_bridges": 40, "oxygens_on_one_Si": 16, "O_O_bonds": 0}, "structure_from_the_learned_potentials": {"cell_angstrom": [10.5, 10.5, 28.0], "elements": "Si O O Si O O O O O O O O O O Si O O O O Si O Si O Si O O O Si O O Si O Si Si O O O O O Si O O Si Si Si Si Si O O O O O O Si Si O O O Si Si Si Si O O O O O O Si Si O O O O O Hf O O Hf Hf O O O Hf Hf O Hf O Hf O O Hf O O O O O O O O O O Hf Hf O Hf O Hf Hf Hf O O Hf O O O O O O O O Hf O O O O O O Hf O O Hf O Hf Hf O Hf O Hf Hf Hf O O O Ga O O O Ga Ga O Li O O O Li Li O Li Ga", "tags": "0110000011001011011111110101001001100110111010111110011011000011000001101222211212122212221112222212212111211111211122111211212112221111222121221111111111111111", "positions_angstrom": [[5.218, 5.362, 7.951], [9.175, 7.179, 16.741], [7.628, 3.702, 8.998], [4.324, 3.213, 6.062], [1.137, 1.319, 5.878], [6.629, 0.207, 6.081], [0.399, 10.289, 8.033], [4.559, 6.758, 7.392], [1.295, 4.919, 9.922], [6.353, 0.092, 12.071], [2.836, 3.386, 5.421], [2.194, 7.564, 6.608], [0.809, 9.043, 10.256], [7.838, 1.337, 8.198], [1.262, 3.379, 9.251], [9.185, 5.541, 9.934], [4.456, 1.588, 6.191], [5.651, 8.426, 9.793], [4.519, 6.761, 11.606], [9.015, 2.984, 12.093], [5.514, 5.698, 9.502], [4.631, 9.594, 9.334], [9.146, 8.886, 12.397], [5.295, 1.033, 11.364], [0.028, 6.51, 5.46], [9.064, 8.659, 9.786], [10.154, 7.907, 7.613], [10.004, 8.384, 11.184], [5.563, 3.87, 5.186], [4.366, 4.037, 7.485], [0.517, 2.086, 14.117], [4.326, 9.26, 6.24], [7.028, 4.199, 5.888], [9.054, 4.414, 8.806], [0.218, 3.053, 15.365], [3.38, 8.829, 8.604], [7.637, 2.713, 6.096], [4.13, 0.039, 10.559], [5.387, 9.679, 17.236], [1.472, 2.885, 6.157], [0.115, 6.873, 11.51], [3.884, 7.045, 14.166], [4.369, 6.001, 13.019], [0.607, 7.782, 6.29], [10.499, 5.405, 10.854], [0.201, 0.11, 6.411], [7.125, 4.559, 13.958], [7.122, 7.068, 11.372], [1.088, 0.616, 14.411], [10.154, 4.163, 11.856], [3.134, 4.884, 12.789], [1.792, 2.91, 7.748], [9.182, 0.542, 6.1], [5.778, 6.936, 10.579], [7.503, 2.181, 9.564], [9.522, 5.233, 7.51], [6.041, 1.884, 10.149], [2.026, 2.495, 10.403], [10.381, 8.952, 8.846], [7.81, 1.194, 6.596], [5.103, 0.162, 6.633], [3.623, 8.076, 7.179], [10.154, 3.208, 9.019], [8.578, 2.081, 10.804], [5.194, 0.178, 8.24], [0.514, 9.245, 5.576], [6.644, 5.122, 7.183], [0.252, 3.848, 5.684], [9.777, 5.136, 5.922], [5.509, 0.158, 15.872], [4.37, 2.082, 12.179], [8.309, 4.967, 5.2], [0.304, 9.718, 19.129], [5.473, 8.422, 20.989], [5.474, 5.703, 20.804], [1.976, 6.958, 22.386], [1.975, 5.704, 20.804], [8.172, 5.804, 14.214], [9.006, 5.868, 18.662], [5.471, 1.702, 22.378], [7.2, 9.735, 19.049], [3.721, 0.409, 22.742], [3.675, 9.869, 19.224], [7.222, 9.54, 21.275], [0.223, 4.295, 21.292], [1.97, 3.177, 20.996], [3.75, 6.788, 16.13], [7.22, 2.849, 22.812], [8.97, 1.702, 22.38], [8.973, 3.18, 20.999], [7.082, 3.637, 15.267], [3.616, 3.411, 17.463], [7.118, 1.772, 18.826], [7.222, 8.104, 22.808], [1.966, 0.454, 20.791], [8.977, 5.708, 20.811], [8.97, 0.455, 20.792], [1.975, 8.424, 20.988], [3.653, 4.498, 19.195], [0.221, 2.849, 22.814], [5.471, 0.451, 20.79], [9.085, 4.602, 16.981], [3.723, 4.292, 21.285], [2.078, 0.551, 18.673], [5.451, 4.291, 17.378], [5.609, 5.887, 18.616], [3.724, 8.106, 22.807], [1.958, 5.94, 18.701], [7.235, 3.178, 17.22], [0.17, 3.14, 17.394], [7.31, 7.1, 18.708], [1.819, 4.387, 17.452], [5.474, 6.956, 22.387], [5.699, 5.192, 13.485], [3.8, 6.776, 18.322], [0.308, 1.704, 18.795], [7.22, 0.408, 22.747], [3.726, 5.661, 22.759], [5.657, 1.618, 16.685], [4.097, 0.146, 15.097], [1.769, 2.98, 13.465], [3.724, 9.54, 21.271], [7.364, 4.53, 19.025], [3.814, 1.853, 18.764], [7.224, 5.661, 22.765], [1.74, 9.869, 16.984], [8.974, 8.427, 20.997], [9.006, 9.645, 17.238], [8.926, 0.637, 18.65], [5.473, 3.176, 20.993], [0.231, 5.662, 22.768], [1.97, 1.702, 22.379], [0.051, 4.494, 19.154], [5.422, 0.586, 18.742], [7.192, 8.567, 17.245], [0.617, 5.783, 14.666], [0.225, 9.542, 21.273], [0.218, 0.407, 22.748], [8.976, 6.959, 22.393], [0.268, 8.489, 17.462], [7.223, 4.294, 21.29], [0.214, 7.066, 18.909], [3.721, 2.85, 22.808], [0.228, 8.105, 22.807], [1.983, 4.668, 14.4], [5.728, 7.033, 16.716], [6.827, 9.936, 15.292], [9.754, 1.955, 13.108], [2.398, 0.466, 15.628], [2.918, 3.112, 11.979], [8.924, 2.009, 17.139], [7.53, 10.214, 13.478], [2.203, 1.916, 16.863], [1.84, 7.182, 16.886], [7.69, 3.66, 12.706], [7.362, 9.034, 11.114], [8.237, 7.12, 12.799], [3.42, 4.845, 15.654], [2.136, 0.315, 10.286], [9.512, 5.77, 15.472]]}, "structure_after_r2SCAN": {"cell_angstrom": [10.5, 10.5, 28.0], "elements": "Si O O Si O O O O O O O O O O Si O O O O Si O Si O Si O O O Si O O Si O Si Si O O O O O Si O O Si Si Si Si Si O O O O O O Si Si O O O Si Si Si Si O O O O O O Si Si O O O O O Hf O O Hf Hf O O O Hf Hf O Hf O Hf O O Hf O O O O O O O O O O Hf Hf O Hf O Hf Hf Hf O O Hf O O O O O O O O Hf O O O O O O Hf O O Hf O Hf Hf O Hf O Hf Hf Hf O O O Ga O O O Ga Ga O Li O O O Li Li O Li Ga", "tags": "0110000011001011011111110101001001100110111010111110011011000011000001101222211212122212221112222212212111211111211122111211212112221111222121221111111111111111", "positions_angstrom": [[5.218, 5.362, 7.951], [9.088, 6.64, 16.572], [7.631, 3.704, 9.018], [4.324, 3.213, 6.062], [1.137, 1.319, 5.878], [6.629, 0.207, 6.081], [0.399, 10.289, 8.033], [4.559, 6.758, 7.392], [1.326, 4.829, 9.946], [6.435, 0.002, 11.988], [2.836, 3.386, 5.421], [2.194, 7.564, 6.608], [0.812, 8.991, 10.254], [7.838, 1.337, 8.198], [1.259, 3.312, 9.247], [9.233, 5.501, 9.944], [4.456, 1.588, 6.191], [5.642, 8.384, 9.77], [4.481, 6.672, 11.558], [9.048, 2.812, 11.99], [5.521, 5.663, 9.493], [4.645, 9.574, 9.322], [9.139, 8.776, 12.394], [5.354, 0.96, 11.348], [0.028, 6.51, 5.46], [9.071, 8.62, 9.787], [10.154, 7.907, 7.613], [10.014, 8.292, 11.181], [5.563, 3.87, 5.186], [4.366, 4.037, 7.485], [0.564, 1.73, 13.901], [4.326, 9.26, 6.24], [7.028, 4.199, 5.888], [9.066, 4.396, 8.801], [0.185, 2.602, 15.184], [3.38, 8.829, 8.604], [7.637, 2.713, 6.096], [4.158, -0.004, 10.562], [5.334, 9.06, 16.961], [1.472, 2.885, 6.157], [0.159, 6.796, 11.512], [3.824, 6.759, 14.084], [4.312, 5.785, 12.89], [0.607, 7.782, 6.29], [10.531, 5.316, 10.878], [0.201, 0.11, 6.411], [7.03, 4.259, 13.802], [7.1, 7.029, 11.357], [1.131, 0.24, 14.063], [10.155, 4.034, 11.825], [3.069, 4.694, 12.628], [1.792, 2.91, 7.748], [9.182, 0.542, 6.1], [5.756, 6.899, 10.567], [7.496, 2.168, 9.542], [9.522, 5.233, 7.51], [6.043, 1.873, 10.146], [2.021, 2.358, 10.344], [10.381, 8.952, 8.846], [7.81, 1.194, 6.596], [5.103, 0.162, 6.633], [3.623, 8.076, 7.179], [10.156, 3.18, 8.98], [8.634, 1.952, 10.679], [5.194, 0.178, 8.24], [0.514, 9.245, 5.576], [6.644, 5.122, 7.183], [0.252, 3.848, 5.684], [9.777, 5.136, 5.922], [5.478, -0.457, 15.599], [4.433, 1.979, 12.2], [8.309, 4.967, 5.2], [0.273, 9.094, 18.889], [5.41, 7.773, 20.738], [5.411, 5.054, 20.554], [1.913, 6.308, 22.136], [1.912, 5.055, 20.554], [8.065, 5.496, 14.113], [8.953, 5.28, 18.45], [5.408, 1.053, 22.127], [7.13, 9.116, 18.805], [3.658, -0.24, 22.492], [3.61, 9.246, 18.952], [7.159, 8.891, 21.024], [0.16, 3.646, 21.042], [1.907, 2.528, 20.745], [3.74, 6.374, 16.016], [7.156, 2.2, 22.562], [8.907, 1.053, 22.13], [8.91, 2.531, 20.749], [6.974, 3.26, 15.056], [3.547, 2.834, 17.221], [7.049, 1.163, 18.58], [7.159, 7.455, 22.558], [1.903, -0.196, 20.541], [8.914, 5.059, 20.56], [8.906, -0.194, 20.541], [1.912, 7.775, 20.738], [3.564, 3.872, 18.952], [0.157, 2.2, 22.563], [5.408, -0.198, 20.54], [9.037, 4.052, 16.751], [3.66, 3.643, 21.034], [2.03, -0.057, 18.414], [5.383, 3.667, 17.179], [5.585, 5.274, 18.4], [3.661, 7.456, 22.557], [1.913, 5.347, 18.475], [7.16, 2.594, 16.96], [0.112, 2.569, 17.195], [7.27, 6.496, 18.526], [1.758, 3.82, 17.196], [5.41, 6.307, 22.137], [5.63, 4.919, 13.291], [3.78, 6.186, 18.172], [0.256, 1.082, 18.546], [7.156, -0.242, 22.497], [3.663, 5.011, 22.509], [5.655, 1.005, 16.4], [4.045, -0.46, 14.855], [1.809, 2.681, 13.337], [3.661, 8.891, 21.02], [7.314, 3.907, 18.777], [3.769, 1.242, 18.495], [7.161, 5.012, 22.514], [1.631, 9.315, 16.68], [8.911, 7.778, 20.746], [8.955, 9.096, 17.008], [8.858, 0.064, 18.406], [5.41, 2.527, 20.743], [0.168, 5.012, 22.517], [1.906, 1.053, 22.129], [-0.009, 3.866, 18.914], [5.363, -0.032, 18.484], [7.172, 7.96, 17.036], [0.532, 5.387, 14.494], [0.162, 8.893, 21.022], [0.155, -0.242, 22.498], [8.913, 6.31, 22.142], [0.207, 7.901, 17.248], [7.159, 3.645, 21.039], [0.149, 6.45, 18.691], [3.658, 2.201, 22.558], [0.165, 7.456, 22.556], [1.955, 4.352, 14.281], [5.726, 6.418, 16.541], [6.801, 9.332, 15.022], [9.796, 1.702, 12.899], [2.345, -0.083, 15.354], [2.959, 2.934, 11.882], [8.865, 1.454, 16.908], [7.677, 9.933, 13.344], [2.157, 1.336, 16.611], [1.813, 6.64, 16.75], [7.674, 3.413, 12.558], [7.382, 8.961, 11.022], [8.135, 7.005, 12.841], [3.403, 4.455, 15.487], [2.134, 0.178, 10.357], [9.438, 5.25, 15.298]]}, "run_times": ["melt and quench of 2 cells with the learned potential PET-MAD, 64 runs (160 atoms): 3,092 to 6,317 s each on 4 vCPUs (AMD EPYC, Intel Xeon).", "r²SCAN relaxation, 128 runs (160 atoms): 94 to 675 s each on 16 vCPUs (AMD EPYC, Intel Xeon).", "HSE06 single point, 4 runs (160 atoms): 408 to 799 s each on 16 vCPUs (AMD EPYC, Intel Xeon)."]}